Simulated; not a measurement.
{"formula": "MnTaTe2", "space_group": "Cmce", "property": "Bader charges", "method": {"name": "r²SCAN+rVV10, with Bader's analysis of the density", "program": "our DFT code", "known_error": "In our tests on over 100 crystals, our DFT code's and VASP's mean charges of an element differed by 0.01 e in the median, and by about 0.3 e at most, in perchlorates, where our DFT code's match a calculation with all the electrons."}, "notes": ["A Bader charge is not an oxidation state: in a salt it's usually smaller, and in an alloy it also counts how the atoms share the space.", "Our own script averages the atoms' charges, and gives any maximum of the density on a bond between two like atoms of a non-metal or metalloid to those atoms.", "Electrons between the atoms, as in an electride, count as an atom's unless the density has a maximum there.", "The values leave out spin–orbit coupling.", "The remaining notes are on the crystal's structure and ground state.", "r²SCAN+rVV10 can give a metal moments that are too large, or that the real one lacks, and can choose the wrong order."], "caution": "The crystal's structure or ground state is in some doubt; see the notes after the results.", "values": {"mean_charges_e": {"Mn": 0.39, "Ta": 0.92, "Te": -0.65}, "mean_basin_volumes_Å3": {"Mn": 12.3, "Ta": 16.5, "Te": 33.9}}, "structure": {"cell": {"a": 8.261, "b": 14.883, "c": 6.285}, "sites": [["Mn", "8f", 0, 0.0665, 0.1503], ["Ta", "8d", 0.2777, 0, 0], ["Te", "8e", 0.25, 0.1638, 0.25], ["Te", "8f", 0, 0.1073, 0.7347]], "relaxed_in": "r²SCAN+rVV10", "starting_structure": "a calculated one from the Alexandria database"}, "ground_state": {"method": "r²SCAN+rVV10", "program": "our DFT code", "energy_above_hull_meV_per_atom": 145, "magnetic_order": "antiferromagnetic", "kind_of_order_is_decided_in_this_method": false}, "notes_on_the_results": {"notes": ["The remaining notes are on the crystal's structure and ground state.", "The crystal's relaxation began in space group P2_1/c with 16 atoms in the primitive cell, and ended within 0.03 Å of the higher symmetry of space group Cmce.", "The magnetic order is undecided, since the lowest states are too close to rank with confidence."]}, "run_times": {"this_property": ["Our DFT code, r²SCAN+rVV10 single point with Bader charges (32 atoms, 120 k-points, spin-polarised): 3.7 min on 16 vCPUs (AMD EPYC)."]}}